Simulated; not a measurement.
{"formula": "CaYMg30O32", "space_group": "P4/mmm", "property": "relaxed structure and formation energy", "method": {"name": "r²SCAN", "program": "dft", "known_error": "On oxides and halides in our tests, it missed measured formation enthalpies by 0.07 eV per atom and volumes by 1% on average. Its competing phases and elements may have used any of our builds. Put on one zero, their energies agreed within 0.13 meV per atom in nine of ten, but about one magnetic run in fifty ended in another state."}, "notes": ["A learned potential took the relaxation's first steps, and DFT finished it. No distortion of lower symmetry was looked for, except any that an order of spins or orbitals brings, so the crystal may be unstable against one.", "The hull is built from a list of measured and predicted phases of these elements, in the same method. Most of those were relaxed by a learned potential and then loosely by DFT, which in a few left the potential's cell as it was.", "In our tests the cohesive energies of 22 transition metals missed by 0.4 eV per atom on average, and a compound carries its elements' errors in proportion.", "The states at the Fermi level are averaged over about 0.1 eV.", "A label such as Mg1 counts that element's sites, in the structure's order.", "The formation energy is relative to fcc Ca, hcp Y (ferromagnetic in r²SCAN, unlike the real metal; the moments lower that metal by about 40 meV per Y atom), hcp Mg and O₂ molecules.", "Our list of phases has no other structure of this formula, so none was compared.", "The relaxed crystal is itself among the listed phases, one from the Materials Project."], "structure": {"cell": {"a": 8.555, "c": 8.556}, "sites": [["Ca", "1a", 0, 0, 0], ["Y", "1c", 0.5, 0.5, 0], ["Mg", "1b", 0, 0, 0.5], ["Mg", "1d", 0.5, 0.5, 0.5], ["Mg", "2e", 0, 0.5, 0.5], ["Mg", "2f", 0, 0.5, 0], ["Mg", "4j", 0.2464, 0.2464, 0], ["Mg", "4k", 0.2492, 0.2492, 0.5], ["Mg", "8s", 0.252, 0, 0.2545], ["Mg", "8t", 0.2437, 0.5, 0.2571], ["O", "2g", 0, 0, 0.2626], ["O", "2h", 0.5, 0.5, 0.2592], ["O", "4i", 0, 0.5, 0.2537], ["O", "4l", 0.2615, 0, 0], ["O", "4m", 0.252, 0, 0.5], ["O", "4n", 0.2423, 0.5, 0], ["O", "4o", 0.2492, 0.5, 0.5], ["O", "8r", 0.2503, 0.2503, 0.2498]], "relaxed_in": "r²SCAN", "before_relaxation": {"source": "a calculated one from the Materials Project", "space_group": "P4/mmm", "cell": {"a": 8.658, "c": 8.656}, "sites": [["Ca", "1a", 0, 0, 0], ["Y", "1c", 0.5, 0.5, 0], ["Mg", "1b", 0, 0, 0.5], ["Mg", "1d", 0.5, 0.5, 0.5], ["Mg", "2e", 0, 0.5, 0.5], ["Mg", "2f", 0, 0.5, 0], ["Mg", "4j", 0.2465, 0.2465, 0], ["Mg", "4k", 0.2493, 0.2493, 0.5], ["Mg", "8s", 0.2521, 0, 0.254], ["Mg", "8t", 0.2436, 0.5, 0.2567], ["O", "2g", 0, 0, 0.2623], ["O", "2h", 0.5, 0.5, 0.259], ["O", "4i", 0, 0.5, 0.2531], ["O", "4l", 0.2612, 0, 0], ["O", "4m", 0.2523, 0, 0.5], ["O", "4n", 0.2425, 0.5, 0], ["O", "4o", 0.2491, 0.5, 0.5], ["O", "8r", 0.2504, 0.2504, 0.2491]]}}, "values": {"formation_energy_eV_per_atom": -2.919, "energy_above_hull_meV_per_atom": 73, "cohesive_energy_eV_per_atom": 5.24, "band_gap_eV": 0.0, "states_at_fermi_level_per_eV_per_atom": 0.03, "unenhanced_sommerfeld_coefficient_mJ_per_K2_per_mol_of_atoms": 0.06, "density_g_per_cm3": 3.63, "volume_Å3_per_atom": 9.78, "magnetic_order": "none", "dimensions_of_bonding": 3, "is_polar": false, "nearest_neighbours_Å": {"Mg–O": 2.03, "Y–O": 2.2, "Ca–O": 2.24}, "neighbours": {"Ca": "6 O (4 at 2.24 and 2 at 2.25 Å) [CaO₆ octahedron]", "Y": "6 O (4 at 2.20 and 2 at 2.22 Å) [YO₆ octahedron]", "Mg1, Mg2, Mg3 and Mg8": "6 O at 2.03 to 2.20 Å [MgO₆ octahedron]", "Mg4": "6 O (2 at 2.04, 2 at 2.07 and 2 at 2.17 Å) [MgO₆ octahedron]", "Mg5, Mg6 and Mg7": "6 O at 2.10 to 2.18 Å [MgO₆ octahedron, angles 86 to 97°]", "O1 and O4": "5 Mg at 2.03 to 2.18 Å and 1 Ca at 2.24 to 2.25 Å", "O2 and O6": "5 Mg at 2.06 to 2.20 Å and 1 Y at 2.20 to 2.22 Å", "O3, O5, O7 and O8": "6 Mg at 2.08 to 2.17 Å"}, "shortest_distances_of_other_pairs_Å": {"Mg–Mg": 2.94, "Ca–Mg": 2.98, "Y–Mg": 3.07}, "lowest_mixture_of_other_formulas": [{"formula": "MgO", "space_group": "Fm-3m", "share_of_atoms": 0.922, "formation_energy_eV_per_atom": -2.973, "structure_is_from": "the Materials Project"}, {"formula": "Y2O3", "space_group": "Ia-3", "share_of_atoms": 0.039, "formation_energy_eV_per_atom": -3.871, "structure_is_from": "the Materials Project"}, {"formula": "CaO", "space_group": "Fm-3m", "share_of_atoms": 0.031, "formation_energy_eV_per_atom": -3.219, "structure_is_from": "the Materials Project"}, {"formula": "Mg", "share_of_atoms": 0.008}], "energy_above_that_mixture_meV_per_atom": 73}, "notes_on_the_results": {"notes": ["Through its 6 O, Ca shares edges with 12 Mg, and corners with 6 Mg. Through its 6 O, Y shares edges with 12 Mg, and corners with 6 Mg. Through its 6 O, each Mg shares edges with 0 to 1 Ca, 0 to 1 Y and 10 to 12 Mg, and corners with 0 to 2 Ca, 0 to 2 Y and 2 to 6 Mg (Mg–O–Mg 173 to 180°).", "No lower state came from starting with parallel spins.", "Its Fermi level lies about 1.1 eV above a gap of about 5.3 eV, with 1 electron between them for every 64 atoms."]}, "run_times": {"relaxation_and_ground_state": ["The learned potential PET-MAD, first guess at the structure, which DFT may not use (64 atoms): 19 s on 4 vCPUs (AMD EPYC).", "r²SCAN single point, 6 runs (64 atoms): from 6 s (36 k-points, light settings) to 95 s (250 k-points, spin-polarised) on 16 vCPUs, summing to 3.1 min.", "r²SCAN relaxation (64 atoms, 54 k-points, 5 steps): 25 s on 16 vCPUs (Intel Xeon).", "r²SCAN single point with band energies (64 atoms, 5×5×5 k-mesh, bands at 58 k-points): 38 s on 16 vCPUs (AMD EPYC).", "Together these used 68 vCPU-minutes."]}}